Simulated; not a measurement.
{"formula": "Pd5Au6In", "space_group": "Cmmm", "property": "Mössbauer parameters", "of": {"nucleus": "197Au"}, "method": {"name": "r²SCAN", "program": "dft", "known_error": "Those of linear gold(I) were 11 to 38% too small, and those of square-planar gold(III) up to 1.9 mm/s off, most of all where the measured one is near zero."}, "notes": ["Spin–orbit coupling is left out, which can move the gradients at and beside Au and In. In our tests it moved some heavy elements' by next to nothing, and Bi's in Bi₂Se₃ by over half.", "Where the asymmetry is near 1, the signs and Vzz's axis say little."], "caution": "Some of these results are doubtful; see the notes after them.", "structure": {"cell": {"a": 4.109, "b": 12.23, "c": 7.91}, "sites": [["Pd", "2a", 0, 0, 0], ["Pd", "4i", 0, 0.3325, 0], ["Pd", "4j", 0, 0.3378, 0.5], ["Au", "4l", 0, 0.5, 0.2399], ["Au", "8n", 0, 0.1687, 0.2473], ["In", "2d", 0, 0, 0.5]], "relaxed_in": "r²SCAN", "starting_structure": "a calculated one from the Alexandria database"}, "values": {"sites": {"Au1": {"isomer_shift_mm_per_s": null, "quadrupole_splitting_mm_per_s": -0.74, "Vzz_1e21_V_per_m2": -6.28, "asymmetry": 0.81, "Vzz_axis": "along b"}, "Au2": {"isomer_shift_mm_per_s": null, "quadrupole_splitting_mm_per_s": 0.63, "Vzz_1e21_V_per_m2": 5.88, "asymmetry": 0.29, "Vzz_axis": "along its bonds to In and Pd"}}}, "ground_state": {"method": "r²SCAN", "program": "dft", "energy_above_hull_meV_per_atom": 40, "magnetic_order": "none"}, "notes_on_the_results": {"notes": ["The parameters are for atoms at rest. Velocities are for the γ ray of 77.3 keV. The splitting has the sign of eQVzz, for the ground level's tabulated quadrupole moment Q of +547 mb (Stone, IAEA, INDC(NDS)-0833, 2021). A site's number counts its element's sites in the structure's order.", "At Au1 the isomer shift comes out as +0.62 mm/s.", "At Au2 the isomer shift comes out as +0.47 mm/s.", "At Au2, a coarser mesh of k-points changes the quadrupole splitting by 0.04 mm/s.", "By Löwdin's projections in the DFT code, Au1's d orbitals hold 9.72 electrons, and dxy + dx²−y² − (dxz + dyz)/2 − dz² is −0.03, with z along the axis of Vzz; Au2's d orbitals hold 9.73 electrons, and dxy + dx²−y² − (dxz + dyz)/2 − dz² is +0.02, with z along the axis of Vzz. These counts move charge from anions to cations, so they compare only between sites with like neighbours, and to about 0.03 electron. A positive imbalance makes Vzz more positive, but uneven p orbitals, which aren't counted, often outweigh it.", "The isomer shift is against a source in Pt, from the density at the nucleus by a straight line that is fitted to the measured shifts of 12 sites. It misses those by nearly a fifth of their range, so the shift isn't given as a value."]}, "run_times": {"this_property": ["r²SCAN single point with electric field gradients (12 atoms, 960 k-points): 2.8 min on 4 vCPUs (Intel Xeon).", "r²SCAN single point with electric field gradients on a coarser k-mesh as a check (12 atoms, 432 k-points): 1.7 min on 4 vCPUs (Intel Xeon).", "r²SCAN single point (12 atoms, 432 k-points): 1.9 min on 4 vCPUs (Intel Xeon).", "Together these used 26 vCPU-minutes."]}}